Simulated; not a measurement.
{"formula": "BaPdSn6", "space_group": "P4/mmm", "property": "Bader charges", "method": {"name": "r²SCAN, with Bader's analysis of the density", "program": "our DFT code", "known_error": "In our tests on over 100 crystals, our DFT code's and VASP's mean charges of an element differed by 0.01 e in the median, and by about 0.3 e at most, in perchlorates, where our DFT code's match a calculation with all the electrons."}, "notes": ["Sites are numbered by element in the order of the structure's list, and are given only where an element's atoms differ by 0.05 e or more.", "A Bader charge is not an oxidation state: in a salt it's usually smaller, and in an alloy it also counts how the atoms share the space.", "Our own script averages the atoms' charges, and gives any maximum of the density on a bond between two like atoms of a non-metal or metalloid to those atoms.", "Electrons between the atoms, as in an electride, count as an atom's unless the density has a maximum there.", "The values leave out spin–orbit coupling.", "The remaining notes are on the crystal's structure and ground state.", "r²SCAN puts grey tin, the reference for Sn, about 0.1 eV per atom too far below white tin, the metal (against the real difference in Mehl et al., arXiv:2010.07168). So a metal's formation energy can be about 0.1 eV too high for each Sn atom, as our fit to measured intermetallics also finds, with a wide scatter. That changes its energy above the hull only where elemental Sn is a competing phase."], "values": {"mean_charges_e": {"Ba": 1.3, "Pd": -0.68, "Sn": -0.1}, "charges_of_unlike_sites_e": {"Sn1": -0.56, "Sn2": 0.12}, "mean_basin_volumes_Å3": {"Ba": 30.7, "Pd": 21.7, "Sn": 30.1}}, "structure": {"cell": {"a": 4.811, "c": 10.072}, "sites": [["Ba", "1a", 0, 0, 0], ["Pd", "1b", 0, 0, 0.5], ["Sn", "2h", 0.5, 0.5, 0.1551], ["Sn", "4i", 0, 0.5, 0.3439]], "relaxed_in": "r²SCAN", "starting_structure": "a calculated one from the Alexandria database"}, "ground_state": {"method": "r²SCAN", "program": "our DFT code", "energy_above_hull_meV_per_atom": 135, "magnetic_order": "none"}, "run_times": {"this_property": ["Our DFT code, r²SCAN single point with Bader charges (8 atoms, 384 k-points): 36 s on 4 vCPUs (Intel Xeon)."]}}